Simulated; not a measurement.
{"formula": "Ba3V2O8", "space_group": "R-3m", "property": "pair of antisites", "of": {"defect": "Ba and V on each other's sites", "charge": 0}, "method": {"name": "r²SCAN supercell, relaxed in a fixed cell", "program": "dft", "known_error": "It wasn't checked against measurement; in seven tests a larger cell changed it by up to 0.34 eV, and may change it by more where the two atoms aren't neighbours or leave their sites."}, "notes": ["Only the neutral defect was calculated, though in a crystal with a gap a charged one may cost less.", "An element's sites are numbered in the order in which the structure lists them.", "The remaining notes are on the crystal's structure and ground state.", "In our tests on thirteen oxides of pentavalent V, the gap in r²SCAN was from 13% narrower than the measured one to 30% wider, and more often wider."], "structure": {"cell": {"a": 5.79, "c": 21.345}, "sites": [["Ba", "3a", 0, 0, 0], ["Ba", "6c", 0, 0, 0.2051], ["V", "6c", 0, 0, 0.4072], ["O", "6c", 0, 0, 0.3277], ["O", "18h", 0.161, 0.839, 0.5657]], "relaxed_in": "r²SCAN", "starting_structure": "a measured one from the Crystallography Open Database"}, "values": {"energy_to_exchange_two_nearby_atoms_eV": null}, "ground_state": {"method": "r²SCAN", "program": "dft", "energy_above_hull_meV_per_atom": 0, "magnetic_order": "none"}, "notes_on_the_results": {"notes": ["Its energy isn't settled. It moves atoms over 5.1 Å away by up to 0.7 Å, so the whole supercell is changing its structure. In a supercell of 78 atoms that repeats every 11.4 Å, the calculation gave 7.26 eV for the exchange of Ba2–V (3.54 Å). A lone swap's energy in this crystal may be very different, so nothing here counts as a value. A learned potential (PET-OMat) finds the crystal itself ready to distort, which may be its own error, so DFT started from the undistorted crystal. Other minima weren't looked for, and one may be lower."]}, "run_times": {"this_property": ["The learned potential PET-OMat, relaxations of a supercell with an antisite pair (78 atoms, 2 defect positions): 2.7 min on 16 vCPUs (AMD EPYC).", "r²SCAN relaxation in a fixed cell, 3 runs (78 atoms, 8 k-points): from 4.0 min (7 steps) to 29 min (23 steps) on 16 vCPUs (AMD EPYC), summing to 58 min.", "r²SCAN single point, 5 runs (78 atoms): from 95 s (18 k-points) to 4.9 min (8 k-points, spin-polarised) on 16 vCPUs, summing to 13 min.", "r²SCAN single point, 2 runs (13 atoms): 6 s (48 k-points) and 7 s (108 k-points) on 4 vCPUs (AMD EPYC).", "Together these used 20 vCPU-hours.", "Its runs, timed or not, include those on the perfect crystal."]}}